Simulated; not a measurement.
{"formula": "Y4Ru3Zn", "space_group": "P4/mmm", "property": "electron–phonon coupling and superconductivity", "method": {"name": "Harmonic phonons and their coupling to the electrons by linear response in r²SCAN, without spin–orbit coupling, and then the isotropic Eliashberg equations, with an assumed μ* of 0.13, the conventional value (arXiv:cond-mat/9604124), which we take at the phonons' root mean square energy", "program": "dft", "known_error": "In our tests on 39 superconductors it gave 0.3 to 5.5 times the measured transition temperature, and typically 1.3 times, on 20 its λ was typically 1.5 times the value inferred from experiment, and a few metals that hardly superconduct, or don't, got transitions of up to 12 K."}, "notes": ["The mesh of phonons stands for a supercell 12 Å wide. The electrons' smearing of 0.4 eV, with which the phonons were calculated, can hide a weak charge-density wave. For the sums over the Fermi surface, the phonons and their coupling were interpolated onto a much denser mesh.", "A transition temperature of zero means that none was found down to 0.1 K."], "caution": "Some of these results are doubtful; see the notes after them.", "values": {"electron_phonon_coupling_lambda": 0.23, "lambda_by_the_element_that_moves": {"Y": 0.11, "Ru": 0.08, "Zn": 0.04}, "three_lowest_branches_share_of_lambda_percent": 22, "most_strongly_coupled_share_of_the_zone_that_gives_half_of_lambda_percent": 45, "superconducting_temperature_K": 0.0, "superconducting_temperature_at_other_mu_star_K": {"0.10": 0, "0.16": 0}, "superconducting_temperature_anisotropic_K": 0.0, "sommerfeld_coefficient_with_phonon_enhancement_mJ_per_K2_per_mol_of_formula_units": 12, "states_of_both_spins_at_fermi_level_per_eV_per_atom": 0.52, "plasma_energy_eV": 4.4, "root_mean_square_fermi_speed_1e6_m_per_s": 0.54, "coupling_weighted_logarithmic_mean_phonon_energy_meV": 14, "coupling_weighted_root_mean_square_phonon_energy_meV": 16, "lambda_times_mean_square_phonon_energy_meV2": 58, "phonon_energy_below_which_half_of_lambda_lies_meV": 14, "highest_phonon_energy_meV": 28}, "structure": {"cell": {"a": 4.836, "c": 6.903}, "sites": [["Y", "4i", 0, 0.5, 0.2419], ["Ru", "1a", 0, 0, 0], ["Ru", "1b", 0, 0, 0.5], ["Ru", "1c", 0.5, 0.5, 0], ["Zn", "1d", 0.5, 0.5, 0.5]], "relaxed_in": "r²SCAN", "starting_structure": "a calculated one from the Alexandria database"}, "ground_state": {"method": "r²SCAN", "program": "dft", "energy_above_hull_meV_per_atom": 0, "magnetic_order": "none"}, "notes_on_the_results": {"notes": ["With an eighth of the points on the mesh for the Fermi surface, λ comes out 1% higher. The full mesh's density of states is within 3% of the converged one. The phonons' own mesh wasn't refined. At q = (0, 0, 0.5), q = (0.5, 0, 0.5) and q = (0.5, 0.5, 0.5) in the reciprocal axes of the cell that is given, where a distortion would double the primitive cell, the phonons are merely interpolated, so an instability there could be missed."]}, "run_times": {"this_property": ["r²SCAN single point, 2 runs (8 atoms): 8 s (64 k-points) and 18 s (500 k-points) on 4 vCPUs (Intel Xeon).", "r²SCAN relaxation (8 atoms, 256 k-points, 2 steps): 14 s on 4 vCPUs (Intel Xeon).", "r²SCAN DFPT electron–phonon coupling with its ground state, Boltzmann resistivity and Eliashberg equations (8 atoms, 216 k-points, 8-point q-mesh, 4,096-point fine k- and q-mesh): 16 min on 60 vCPUs (Intel Xeon).", "Together these used 16 vCPU-hours."]}}